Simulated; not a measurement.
{"title": "Selective deposition: RuO₄ [ruthenium tetroxide] on a layer of the inhibitor EtOH [ethanol] on bare Cu(111)", "layer": {"each_molecule_binds_by": "EtOH → C₂H₅O* + ½ H₂", "molecules_in_the_full_cell": 7, "molecules_per_nm2": 4.7, "note": "The layer is taken as given here, whether or not it would form and last at a process's temperature."}, "notation": "A star marks what is bound to the surface, and an inhibitor's group is written as its formula in square brackets.", "series": [{"series": "Selective deposition: RuO₄ [ruthenium tetroxide] on a layer of EtOH [ethanol] on each surface", "what_changes": "the surface"}, {"series": "Selective deposition: each precursor on a layer of EtOH [ethanol] on bare Cu(111)", "what_changes": "the precursor"}, {"series": "Selective deposition: RuO₄ [ruthenium tetroxide] on a layer of each inhibitor on bare Cu(111)", "what_changes": "the inhibitor"}], "method": {"slab": "The slab was cut from the bulk crystal, with 4 atomic layers. The lowest 2 are held at the bulk's places. Its pattern was then repeated in a wider cell. Learned potentials proposed the layer's packing. For this record DFT relaxed all but the 54 held atoms of the slab's 164 (Cu₁₀₈C₁₄H₃₅O₇), in a periodic cell of 13.08 by 13.08 Å at 120° (1.48 nm²) that is 22.5 Å high. Those atoms and that height are the full layer's.", "dft": "Plane-wave PAW DFT, with a cutoff of 540 eV (around which the plane waves fade out), a 2×2 mesh of k-points shifted from Γ by 0.5 and 0.5 of a step, Gaussian smearing of 0.2 eV and a dipole correction. Each gas is one molecule in a box, at the same cutoff. Structures were converged on r²SCAN+rVV10's own forces, to 0.05 eV/Å, or at worst 0.1, unless a doubt says otherwise, by our optimiser, in which a learned potential only chooses the next point. Each energy is then a single point with a search for lower electronic states, magnetic ones included. The values in optB88-vdW and rev-vdW-DF2 are such single points on r²SCAN+rVV10's structures, and not those methods' own minima or saddles.", "search": "The structures were proposed by the potential PET-MAD (PET-MAD-S 1.6, learned from r²SCAN without spin), with D3(BJ) added. For binding, the whole precursor was dropped on the layer from up to 32 starts, and the lowest were briefly annealed with the layer. A reaction's own start counts as bound too, unless the potential's way in to it has a hump that would hinder it. A lower start behind such a hump is noted, or listed as a reaction if it binds by over 1.8 eV. Each search's energies count from the lowest, in DFT, of a few forms of the layer alone, among them any lower one that it had itself made. These reactions were searched, unless a note says otherwise: the sort that is fastest on the clean face and up to two others, at the roomiest places that the layer leaves, and the likeliest of a few sorts of attack on the inhibitor. For each, the precursor was lowered into the layer from up to 32 starts, held with its bonds half made, and annealed. The lowest structures were climbed to saddles, or scanned along those bonds. Where the top was low, the precursor was also drawn back out by stages, to look for a higher point on its way in. DFT then converged the best path's top and its products, but didn't follow the path between them. A saddle has a negative curvature in DFT along the reacting bonds, and may have soft unstable motions besides. Where none was reached, the top is a structure that springs held, without the springs' energy, which can lie above or below the true saddle. Where the way in has a top too, the values are for the one whose free energy at 500 K is estimated to be higher, and each rate takes whichever is higher by its own method and temperature. A second learned potential also annealed some of the best structures, and its structure is used where DFT found that clearly lower. A lower pose or path, or another reaction altogether, may exist.", "warnings": "The optimiser's points go through the program's interface for dynamics, which can warn of a trajectory's energy whenever the search jumps to an unrelated structure. A real change of electronic state at a given structure shows against its single point, and is then listed as a doubt.", "states": "All of these are r²SCAN+rVV10's, unless a key names another method. An atom's number is its place in the cell, and a bonded neighbour is any atom within about 1.3 times the sum of the covalent radii, which at a saddle can be a mere contact. Energies count from the surface before the step, with any arriving gas far away. Atoms' moments are Hirshfeld's. The dipole is the whole cell's, and is positive where its positive end is on top. The room above a site is the mean distance to the inhibitors' nearest heavy atom from points 1.5, 3 and 4.5 Å above it, each counted up to 6 Å. Positions are those of the precursor and the atoms that hold it, with the vacuum along +z.", "rates": "Rates are by transition-state theory, from each named method's energies on r²SCAN+rVV10's structures, with a value for each temperature. The spread is the range of the methods' logarithms. rev-vdW-DF2 and optB88-vdW are close kin, so their agreement shows little. Gases are ideal, with their translation, rigid rotation, symmetry number and spin. Vibrations from the clean face are r²SCAN+rVV10's harmonic ones for the same sort of state without the inhibitor, so they leave out any entropy that crowding takes. Estimated vibrations come from a rule of ours, which turns a gas's rigid motions into soft vibrations and is fitted to calculated ones, so their prefactors are only typical ones. On 919 calculated states, most of them outside that fit, it misses the free energy's thermal part by 12% on average (about 13-fold in a rate at 280 °C), and by far more with bulky ligands, so it's shifted to match a like calculated state where there is one. Every site is taken to cover 0.2 nm², to match the calculated one, to ignore its neighbours and to trap each molecule that strikes it while it's empty. Desorption follows from that by detailed balance. “At once” marks a constant over kT/h, about 10¹³ s⁻¹, where this theory fails and no spread is given. A reaction's rate is how fast an unreacted site is converted for good, if that were its only reaction. A product can fall back until its by-product leaves, or until a further step uses it up, which is assumed to take a second. Only the time that a site spends unreacted is counted, so a rate can exceed that step's. The rate includes the wait for a molecule, so it can't exceed the collisions, and methods that all reach that limit may still differ on the barrier. Tunnelling, other conformers and a weakly bound molecule's free gliding are left out, so the spread isn't the whole error. These are single steps on an ideal face, and not rates of growth."}, "known_errors": ["This method's transition states missed our check against measurements: r²SCAN+rVV10 put 18 of 19, mostly of small molecules on silicon and metals, lower against the gas than experiments do, and was off by 0.38 eV on average (76% of their mean size, or 3.7 decades in a rate at 250 °C), and rev-vdW-DF2 by 0.30 eV (59%). A second check judged r²SCAN+rVV10's mean errors by pass marks that we fixed beforehand. Its measurements are mostly of small molecules, and its desorptions mostly of weakly bound ones, near 200 K. The 55 free-energy barriers to desorption from metals were 22% off, mostly too high, which passes, but is no better than guessing one value for all (rev-vdW-DF2 was 30% off, mostly too low, and misses). Without Au and Ag r²SCAN+rVV10's error is 32%, which would miss. The 31 on bare oxides and graphite were 18% off, which passes (rev-vdW-DF2 was 29% off, and misses). The 20 prefactors of desorption were 1.5 decades off, mostly too high, which only just passes, but is no better than guessing one value for all. The 16 free-energy barriers to a first reaction on metals were 26% off, mostly too low, which misses (rev-vdW-DF2 was 26% off, mostly too low, and misses). The 14 free-energy barriers to a layer's decomposition on metals were 51% off, mostly too high, which misses, and is no better than guessing one value for all (rev-vdW-DF2 was 50% off, and misses). The worst was four times too high, in a perfect layer that left its fragments no free site, and 3 more layers gave no value. The 10 chances that a precursor reacts at a collision were 4.2 decades off, too high in 8, which misses, and is no better than guessing one value for all (rev-vdW-DF2 was 4.0 decades off, too high in 8, and misses). About half of those references are our estimates from the dose that saturates a face, whereas the calculation is for its best site. The 12 chances that H₂ or CH₄ reacts at a collision with a metal were 1.6 decades off, too high in 12, which passes (rev-vdW-DF2 was 1.0 decades off, too high in 10, and passes). The 43 full layers' densities were 27% off, which misses. On metals the outcome was right for 42 of 43 molecules that react on heating, and 18 of 27 that leave whole, which misses. Another 5 of its slowest cases hadn't ended. No rate was checked for a precursor of Mo, Ru or Hf, on a native oxide, or for any precursor on a layer.", "The layer is one packing in a small periodic cell, on an ideal slab, and a missing molecule repeats in every cell. A real layer has a range of gaps, and boundaries and dirt, and can spread aside to make room. A co-reactant can also change it, as by hydrolysing a silane's remaining ligands. So these numbers don't say whether a real film grows. No barrier in a layer has been checked against a measurement.", "Forty cases on layers were searched again, from another seed and with twice the effort. In r²SCAN+rVV10, 76 bound states moved by 0.06 eV on average (5% of the binding), and three were lower by 0.2 to 0.9 eV. 126 reactions' tops moved by 0.15 eV (13% of their mean distance from the gas's level): 12 were lower by 0.2 to 1.3 eV, and 14 higher by 0.2 to 1.0. So the fastest rate at 250 °C moved over a hundredfold on 17 of 75 faces. Both searches share their potentials and their rules for sites, and can miss the same path.", "Outside the rates, energies are electronic ones, extrapolated to no smearing, with no zero-point, thermal or entropy terms and no spin–orbit coupling. They hold for this slab and coverage, and the slab's size wasn't varied for this case.", "These are calculated steps on ideal slabs, and no forecast of whether or where a film grows, even where the methods agree. A rule that we built on such steps called 22 of 50 published cases of selective deposition rightly (44%), where always saying “no selectivity” gets 25."], "on_the_full_layer": {"the_layer_alone": {"room_above_the_roomiest_site_Å": 2.2, "work_function_eV": 3.2, "dipole_e_Å": 1.43}, "binding": {"doubts": ["Some of these results are doubtful; see the notes after them."], "value": {"quantity": "adsorption energy of the whole precursor, which is negative where it binds", "eV": {"r²SCAN+rVV10": -3.35, "optB88-vdW": -2.51, "rev-vdW-DF2": -2.31}, "agreement": "The slab's 3 methods with dispersion agree on the sign, and span 1.04 eV, or 31% of r²SCAN+rVV10's value."}, "held_by": "bonding of its O to the face's Cu and bonding of its Ru to the face's Cu", "shortest_distances_Å": {"its O to the face's Cu": 1.95}, "height_of_its_Ru_above_the_undisturbed_layer's_highest_heavy_atom_Å": -0.8, "bader_charge_of_the_bound_molecule_e": -2.06, "notes_on_the_results": {"doubts": ["The search moved inhibitors by up to 2.3 Å across the face, and the energies include that. No barrier to those moves was calculated, so the layer may block more than this shows."]}}, "reactions": [{"sort": "scission of its Ru–O bond", "equation": "RuO₄ → RuO₃* + O*"}], "not_searched": ["No further reaction was searched, since in the learned potential the precursor reacts freely with the face itself."], "note_on_the_rates": "The bound precursor hardly leaves at these temperatures, so its metal is taken up however slowly it then reacts.", "rates": {"celsius": [150, 250, 350], "gas_pressure_Pa": 10, "log10_collisions_with_a_site_per_second": [4.3, 4.3, 4.2], "the_whole_molecule": {"vibrations": "estimated", "entropy_of_adsorption_J_per_mol_K_at_250_C_and_1_bar": -172, "desorption": {"log10_prefactor_per_second_at_250_C": 17.0, "arrhenius_activation_energy_eV_at_250_C": {"r²SCAN+rVV10": 3.33, "rev-vdW-DF2": 2.3, "optB88-vdW": 2.5}, "log10_rate_constant_per_second": {"r²SCAN+rVV10": [-22.7, -15.1, -10.0], "rev-vdW-DF2": [-10.4, -5.1, -1.6], "optB88-vdW": [-12.8, -7.1, -3.2], "spread": [12.3, 10.0, 8.4]}}, "log10_share_of_sites_taken_if_it_did_not_react": {"r²SCAN+rVV10": [0.0, 0.0, 0.0], "rev-vdW-DF2": [0.0, 0.0, 0.0], "optB88-vdW": [0.0, 0.0, 0.0], "spread": [0.0, 0.0, 0.0]}}, "reactions": [{"equation": "RuO₄ → RuO₃* + O*"}]}}, "on_the_layer_with_one_molecule_missing": {"the_layer_alone": {"room_above_the_roomiest_site_Å": 3.0, "work_function_eV": 3.3, "dipole_e_Å": 1.35}, "binding": {"doubts": ["Some of these results are doubtful; see the notes after them."], "value": {"quantity": "adsorption energy of the whole precursor, which is negative where it binds", "eV": {"r²SCAN+rVV10": -3.78, "optB88-vdW": -2.98, "rev-vdW-DF2": -2.79}, "agreement": "The slab's 3 methods with dispersion agree on the sign, and span 0.99 eV, or 26% of r²SCAN+rVV10's value."}, "held_by": "bonding of its O to the face's Cu and bonding of its Ru to the face's Cu", "shortest_distances_Å": {"its O to the face's Cu": 1.97}, "height_of_its_Ru_above_the_undisturbed_layer's_highest_heavy_atom_Å": -0.7, "bader_charge_of_the_bound_molecule_e": -2.09, "notes_on_the_results": {"doubts": ["The search moved inhibitors by up to 2.5 Å across the face, and the energies include that. No barrier to those moves was calculated, so the layer may block more than this shows."]}}, "reactions": [{"sort": "scission of its Ru–O bond", "equation": "RuO₄ → RuO₃* + O*", "outcome": "DFT converged a saddle.", "doubts": ["Some of these results are doubtful; see the notes after them."], "values": [{"quantity": "energy of the saddle, from the layer and the gas apart", "eV": {"r²SCAN+rVV10": -3.21, "optB88-vdW": -2.44, "rev-vdW-DF2": -2.26}, "agreement": "The slab's 3 methods with dispersion agree on the sign, and span 0.95 eV, or 30% of r²SCAN+rVV10's value."}, {"quantity": "barrier, from the bound precursor to the saddle", "eV": {"r²SCAN+rVV10": 0.57, "optB88-vdW": 0.54, "rev-vdW-DF2": 0.53}, "agreement": "The slab's 3 methods with dispersion span 0.04 eV, or 7% of r²SCAN+rVV10's value."}, {"quantity": "that top less the same reaction's on the clean face, each from its own reactants apart, in its own cell and at its own best site, which needn't be the same one", "eV": {"r²SCAN+rVV10": -0.4, "optB88-vdW": -0.54, "rev-vdW-DF2": -0.47}, "agreement": "The slab's 3 methods with dispersion agree on the sign, and span 0.14 eV, or 35% of r²SCAN+rVV10's value."}, {"quantity": "reaction energy with all the products on the surface, from the layer and the gas apart", "eV": {"r²SCAN+rVV10": -3.62, "optB88-vdW": -2.74, "rev-vdW-DF2": -2.55}, "agreement": "The slab's 3 methods with dispersion agree on the sign, and span 1.07 eV, or 30% of r²SCAN+rVV10's value."}], "notes": ["In optB88-vdW the atoms' moments differ much from r²SCAN+rVV10's in the reaction's top.", "In rev-vdW-DF2 the atoms' moments differ much from r²SCAN+rVV10's in the reaction's top."], "states": [{"state": "the reaction's top", "energy_eV": -3.21, "lengths_Å": {"Ru157–O159": 2.07, "Ru157–Cu97": 2.6, "O159–Cu105": 2.4}, "height_of_its_Ru_above_the_undisturbed_layer's_highest_heavy_atom_Å": -1.1, "bonded_neighbours_Å": {"Cu97": "O158 1.93, 9 Cu at 2.34 to 2.61, Ru157 2.60", "Cu105": "9 Cu at 2.43 to 2.54", "Ru157": "O160 1.70, O161 1.90, O158 1.90, O159 2.07, Cu97 2.60, Cu102 2.66, Cu98 2.75", "O159": "Cu101 1.92, Cu102 1.94, Ru157 2.07"}, "bader_charges_e": {"Cu97": 0.19, "Cu105": 0.14, "Ru157": 1.6, "O159": -1.02}, "moments_muB": {"cell": 1.37, "Cu97": 0.01, "Cu105": 0.0, "Ru157": 0.88, "O159": 0.08}, "work_function_eV": 3.94, "dipole_e_Å": 0.82}, {"state": "the products on the surface", "energy_eV": -3.62, "lengths_Å": {"Ru157–O159": 4.0, "Ru157–Cu97": 2.69, "O159–Cu105": 1.88}, "height_of_its_Ru_above_the_undisturbed_layer's_highest_heavy_atom_Å": -1.1, "bonded_neighbours_Å": {"Cu97": "O158 1.94, 9 Cu at 2.47 to 2.57, Ru157 2.69", "Cu105": "O159 1.88, 9 Cu at 2.45 to 2.59", "Ru157": "O160 1.71, O158 1.80, O161 1.84, Cu98 2.51, Cu97 2.69, Cu93 2.74", "O159": "Cu102 1.88, Cu105 1.88, Cu101 1.89"}, "bader_charges_e": {"Cu97": 0.25, "Cu105": 0.27, "Ru157": 1.42, "O159": -1.02}, "moments_muB": {"cell": 1.6, "Cu97": 0.04, "Cu105": 0.0, "Ru157": 0.94, "O159": 0.0}, "work_function_eV": 3.99, "dipole_e_Å": 0.78}], "positions_Å": {"the reaction's top": "Cu93 7.27 2.53 12.25; Cu96 5.13 -1.28 12.26; Cu97 7.19 -0.01 11.88; Cu98 9.44 1.22 12.21; Cu101 7.27 -2.58 12.14; Cu102 9.46 -1.26 12.16; Cu105 9.45 -3.77 12.16; Ru157 8.24 -0.17 14.25; O158 6.44 -0.29 13.64; O159 8.45 -2.11 13.58; O160 9.04 -0.48 15.72; O161 8.27 1.67 13.75"}, "notes_on_the_results": {"doubts": ["Its saddle wasn't followed down to the reactants and the products.", "The search moved inhibitors by up to 1.6 Å across the face, and the energies include that. No barrier to those moves was calculated, so the layer may block more than this shows."]}}], "not_searched": ["No further reaction was searched, since in the learned potential the precursor reacts freely with the face itself."], "note_on_the_rates": "The bound precursor hardly leaves at these temperatures, so its metal is taken up however slowly it then reacts.", "rates": {"celsius": [150, 250, 350], "gas_pressure_Pa": 10, "log10_collisions_with_a_site_per_second": [4.3, 4.3, 4.2], "the_whole_molecule": {"vibrations": "estimated", "entropy_of_adsorption_J_per_mol_K_at_250_C_and_1_bar": -172, "desorption": {"log10_prefactor_per_second_at_250_C": 17.0, "arrhenius_activation_energy_eV_at_250_C": {"r²SCAN+rVV10": 3.77, "rev-vdW-DF2": 2.77, "optB88-vdW": 2.96}, "log10_rate_constant_per_second": {"r²SCAN+rVV10": [-27.9, -19.3, -13.5], "rev-vdW-DF2": [-16.0, -9.7, -5.4], "optB88-vdW": [-18.3, -11.5, -7.0], "spread": [11.9, 9.6, 8.1]}}, "log10_share_of_sites_taken_if_it_did_not_react": {"r²SCAN+rVV10": [0.0, 0.0, 0.0], "rev-vdW-DF2": [0.0, 0.0, 0.0], "optB88-vdW": [0.0, 0.0, 0.0], "spread": [0.0, 0.0, 0.0]}}, "reactions": [{"equation": "RuO₄ → RuO₃* + O*", "note": "By r²SCAN+rVV10 at 150 °C its product mostly falls back, so its rate rests on the assumed further step, and would be higher if that is quicker, as when its parts move apart on the metal or one of them desorbs.", "vibrations": "from the clean face and estimated", "over_its_transition_state_from_the_bound_molecule": {"log10_prefactor_per_second_at_250_C": 13.2, "arrhenius_activation_energy_eV_at_250_C": {"r²SCAN+rVV10": 0.62, "rev-vdW-DF2": 0.57, "optB88-vdW": 0.58}, "log10_rate_constant_per_second": {"r²SCAN+rVV10": [5.9, 7.3, 8.2], "rev-vdW-DF2": [6.4, 7.7, 8.6], "optB88-vdW": [6.2, 7.6, 8.5], "spread": [0.5, 0.4, 0.4]}}, "log10_reverse_rate_constant_per_second": {"r²SCAN+rVV10": [7.6, 8.5, 9.1], "rev-vdW-DF2": [9.0, 9.7, 10.1], "optB88-vdW": [8.9, 9.6, 10.0], "spread": [1.4, 1.2, 1.0]}, "log10_rate_of_first_reaching_its_product_per_site_per_second": {"r²SCAN+rVV10": [4.3, 4.3, 4.2], "rev-vdW-DF2": [4.3, 4.3, 4.2], "optB88-vdW": [4.3, 4.3, 4.2], "spread": [0.0, 0.0, 0.0]}, "log10_rate_per_site_per_second": {"r²SCAN+rVV10": [-1.7, -1.3, -0.9], "rev-vdW-DF2": [-2.6, -2.0, -1.5], "optB88-vdW": [-2.7, -2.0, -1.6], "spread": [1.0, 0.7, 0.7]}}]}}, "run_times": ["annealing of the layer with the learned potential PET-MAD and D3(BJ), 2 runs (156 to 164 atoms): 412 to 886 s each on 16 vCPUs (AMD EPYC).", "search for the precursor's poses on the layer with the learned potential PET-MAD and D3(BJ), 2 runs (161 to 169 atoms): 778 to 820 s each on 16 vCPUs (AMD EPYC).", "search for the precursor's reaction in the layer with the learned potential PET-MAD and D3(BJ), 2 runs (161 to 169 atoms): 3,283 to 3,451 s each on 16 vCPUs (AMD EPYC).", "r²SCAN+rVV10 relaxation of a molecule in the DFT code, with the learned potential PET-MAD choosing the steps (5 atoms): 27 s on 8 vCPUs (AMD EPYC).", "r²SCAN+rVV10 single point of a molecule in the DFT code, with a search for lower electronic states (5 atoms): 35 s on 8 vCPUs (AMD EPYC).", "r²SCAN+rVV10 relaxation, with the learned potential PET-MAD choosing the steps, 11 runs (156 to 169 atoms): 140 to 8,771 s each on 16 vCPUs (AMD EPYC, Intel Xeon).", "anneals by molecular dynamics, and relaxations with a learned potential, and not DFT, 5 runs (161 to 169 atoms): 141 to 208 s each on one shared H100.", "r²SCAN+rVV10 single point, with a search for lower electronic states, 8 runs (156 to 169 atoms): 801 to 4,155 s each on 16 vCPUs (AMD EPYC, Intel Xeon).", "r²SCAN+rVV10 search for a saddle in the DFT code, with the learned potential PET-MAD choosing the steps, 3 runs (161 to 169 atoms): 422 to 10,664 s each on 16 vCPUs (AMD EPYC, Intel Xeon).", "r²SCAN+rVV10 search for a saddle in the DFT code, with the learned potential PET-MAD choosing the steps, 2 runs (161 to 169 atoms): 3,376 to 3,988 s each on 32 vCPUs (AMD EPYC, Intel Xeon).", "r²SCAN+rVV10 single point, with a search for lower electronic states, 4 runs (161 to 169 atoms): 579 to 1,153 s each on 32 vCPUs (AMD EPYC, Intel Xeon).", "r²SCAN+rVV10 relaxation, with the learned potential PET-MAD choosing the steps, 2 runs (161 to 169 atoms): 1,549 to 2,357 s each on 32 vCPUs (Intel Xeon).", "rev-vdW-DF2 single point, with a search for lower electronic states, 4 runs (156 to 169 atoms): 442 to 792 s each on 16 vCPUs (AMD EPYC, Intel Xeon).", "optB88-vdW single point, with a search for lower electronic states, 4 runs (156 to 169 atoms): 419 to 3,033 s each on 16 vCPUs (AMD EPYC, Intel Xeon).", "rev-vdW-DF2 single point of a molecule in the DFT code, with a search for lower electronic states (5 atoms): 14 s on 8 vCPUs (AMD EPYC).", "optB88-vdW single point of a molecule in the DFT code, with a search for lower electronic states (5 atoms): 13 s on 8 vCPUs (AMD EPYC).", "rev-vdW-DF2 single point, with a search for lower electronic states, 4 runs (161 to 169 atoms): 546 to 2,277 s each on 32 vCPUs (AMD EPYC, Intel Xeon).", "optB88-vdW single point, with a search for lower electronic states, 4 runs (161 to 169 atoms): 455 to 1,353 s each on 32 vCPUs (AMD EPYC, Intel Xeon)."]}